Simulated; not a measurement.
{"material": "amorphous B₀.₉Nb₀.₁O₁.₆ on GaN", "family": "amorphous insulators on GaN and silicon carbide", "design": {"channel": "GaN", "host": "B", "guest": "Nb", "share": 0.1, "nitrogen": 0}, "what": "one periodic stack of amorphous B₀.₉Nb₀.₁O₁.₆ and GaN(0001), with two interfaces", "formula": "Ga120Nb5B45H18N120O89", "method": "Quenched from the melt with the learned potential PET-MAD, and partly relaxed in r²SCAN with the channel's inner planes held. The barriers use this stack's line-up, HSE06 edges for the channel, and dielectric-dependent PBE0 edges for the vibrating glass. The channel is two mirrored halves, whose backs are capped with hydrogen and face each other across a gap.", "check_against_measurements": {"summary": "Barriers for holes were compared with 18 photoemission values from three groups, mostly of simple oxides on GaN. A change of insulator within one group's values was 0.63 eV off, against 1.03 eV for predicting no change, but among the metal oxides alone it was hardly better than predicting no change. Barriers for electrons failed the same check (1.6 eV off, no better than no change), and oxynitrides, the interface's own dipole and the other properties are unchecked.", "properties": {"barrier for holes": {"bar": "missed, with an error in a change of 0.63 eV, where 0.5 was allowed and predicting no change gives 1.03", "least_change_taken_as_resolved": "0.65 eV"}}, "failed": {"barrier for electrons": "an error in a change of 1.63 eV, against a bar of 0.50 and 1.60 for predicting no change"}}, "known_limit": "Against 12 measured cases on GaN and SiC, ten of this method's conduction edges were within about 0.8 eV, as often high as low. MgO's was about 3 eV too low, and that of an oxide of Al and Ti 1.5 eV too high. So a change in the barrier for electrons between insulators was no better than predicting none.", "caveats": ["By our own rule, a cell is partly crystallised if its cations' strongest Bragg peak is over half a perfect crystal's. Glassy ones have 0.15 to 0.4 of it, and some lie between.", "The hybrid's gaps of these glasses can miss those of real films by about 2 eV either way. Silica's is 9.9 eV against a measured 8.9 (Afanas'ev and Stesmans, 2000), and MgO's barriers on GaN are 2.3 eV for holes and 0.1 for electrons, against a measured 1.2 and 2.8 (Supardan and colleagues, 2019)."], "quench_ps": 13.8, "partly_crystallised": false, "strongest_bragg_peak_of_the_cations": 0.192, "barriers_ev": {"electrons": 3.177, "holes": 1.633}, "r2scan_gap_at_one_k_point_ev": 1.388, "largest_force_left_ev_angstrom": 0.11, "structure_from_learned_potential": {"lattice_angstrom": [[9.567, 5.524, 0.0], [-9.567, 5.524, 0.0], [0.0, 0.0, 49.269]], "sites_fractional": [["Ga", 0.9924, 0.4994, 0.5693], ["Ga", 0.1669, 0.8403, 0.5696], ["Ga", 0.9952, 0.9974, 0.5703], ["Ga", 0.1649, 0.329, 0.5697], ["Ga", 0.3321, 0.6677, 0.5661], ["Ga", 0.3332, 0.1612, 0.571], ["Ga", 0.5001, 0.4958, 0.5702], ["Ga", 0.6668, 0.833, 0.5692], ["Ga", 0.499, 0.9958, 0.5679], ["Ga", 0.66, 0.3218, 0.5674], ["Ga", 0.8317, 0.6672, 0.5682], ["Ga", 0.8288, 0.1658, 0.5694], ["N", 0.1609, 0.667, 0.5577], ["N", 0.3352, 0.9999, 0.5558], ["N", 0.1665, 0.1619, 0.5575], ["N", 0.332, 0.498, 0.5572], ["N", 0.4986, 0.83, 0.5542], ["N", 0.4958, 0.3271, 0.5561], ["N", 0.6635, 0.6645, 0.5566], ["N", 0.8311, 0.0012, 0.5563], ["N", 0.6635, 0.1605, 0.5546], ["N", 0.8262, 0.4942, 0.5561], ["N", 0.9977, 0.8329, 0.5561], ["N", 0.9997, 0.3355, 0.5576], ["Ga", 0.1655, 0.6672, 0.5169], ["Ga", 0.3341, 0.0007, 0.5166], ["Ga", 0.1669, 0.1653, 0.5174], ["Ga", 0.3336, 0.4991, 0.517], ["Ga", 0.5008, 0.8337, 0.5157], ["Ga", 0.4989, 0.3319, 0.5167], ["Ga", 0.6657, 0.6664, 0.5169], ["Ga", 0.833, 0.0002, 0.5169], ["Ga", 0.6663, 0.1655, 0.5159], ["Ga", 0.8322, 0.4991, 0.5165], ["Ga", 0.9999, 0.8339, 0.5168], ["Ga", 0.9999, 0.3334, 0.5172], ["N", 0.0, 0.5, 0.5038], ["N", 0.1667, 0.8333, 0.5038], ["N", 0.0, 0.0, 0.5038], ["N", 0.1667, 0.3333, 0.5038], ["N", 0.3333, 0.6667, 0.5038], ["N", 0.3333, 0.1667, 0.5038], ["N", 0.5, 0.5, 0.5038], ["N", 0.6667, 0.8333, 0.5038], ["N", 0.5, 0.0, 0.5038], ["N", 0.6667, 0.3333, 0.5038], ["N", 0.8333, 0.6667, 0.5038], ["N", 0.8333, 0.1667, 0.5038], ["Ga", 0.0, 0.5, 0.4641], ["Ga", 0.1667, 0.8333, 0.4641], ["Ga", 0.0, 0.0, 0.4641], ["Ga", 0.1667, 0.3333, 0.4641], ["Ga", 0.3333, 0.6667, 0.4641], ["Ga", 0.3333, 0.1667, 0.4641], ["Ga", 0.5, 0.5, 0.4641], ["Ga", 0.6667, 0.8333, 0.4641], ["Ga", 0.5, 0.0, 0.4641], ["Ga", 0.6667, 0.3333, 0.4641], ["Ga", 0.8333, 0.6667, 0.4641], ["Ga", 0.8333, 0.1667, 0.4641], ["N", 0.1667, 0.6667, 0.4511], ["N", 0.3333, 1.0, 0.4511], ["N", 0.1667, 0.1667, 0.4511], ["N", 0.3333, 0.5, 0.4511], ["N", 0.5, 0.8333, 0.4511], ["N", 0.5, 0.3333, 0.4511], ["N", 0.6667, 0.6667, 0.4511], ["N", 0.8333, 1.0, 0.4511], ["N", 0.6667, 0.1667, 0.4511], ["N", 0.8333, 0.5, 0.4511], ["N", 0.0, 0.8333, 0.4511], ["N", 1.0, 0.3333, 0.4511], ["Ga", 0.1667, 0.6667, 0.4113], ["Ga", 0.3333, 1.0, 0.4113], ["Ga", 0.1667, 0.1667, 0.4113], ["Ga", 0.3333, 0.5, 0.4113], ["Ga", 0.5, 0.8333, 0.4113], ["Ga", 0.5, 0.3333, 0.4113], ["Ga", 0.6667, 0.6667, 0.4113], ["Ga", 0.8333, 1.0, 0.4113], ["Ga", 0.6667, 0.1667, 0.4113], ["Ga", 0.8333, 0.5, 0.4113], ["Ga", 0.0, 0.8333, 0.4113], ["Ga", 1.0, 0.3333, 0.4113], ["N", 0.0, 0.5, 0.3983], ["N", 0.1667, 0.8333, 0.3983], ["N", 0.0, 0.0, 0.3983], ["N", 0.1667, 0.3333, 0.3983], ["N", 0.3333, 0.6667, 0.3983], ["N", 0.3333, 0.1667, 0.3983], ["N", 0.5, 0.5, 0.3983], ["N", 0.6667, 0.8333, 0.3983], ["N", 0.5, 0.0, 0.3983], ["N", 0.6667, 0.3333, 0.3983], ["N", 0.8333, 0.6667, 0.3983], ["N", 0.8333, 0.1667, 0.3983], ["Ga", 0.0, 0.5, 0.3586], ["Ga", 0.1667, 0.8333, 0.3586], ["Ga", 0.0, 0.0, 0.3586], ["Ga", 0.1667, 0.3333, 0.3586], ["Ga", 0.3333, 0.6667, 0.3586], ["Ga", 0.3333, 0.1667, 0.3586], ["Ga", 0.5, 0.5, 0.3586], ["Ga", 0.6667, 0.8333, 0.3586], ["Ga", 0.5, 0.0, 0.3586], ["Ga", 0.6667, 0.3333, 0.3586], ["Ga", 0.8333, 0.6667, 0.3586], ["Ga", 0.8333, 0.1667, 0.3586], ["N", 0.1667, 0.6667, 0.3456], ["N", 0.3333, 1.0, 0.3456], ["N", 0.1667, 0.1667, 0.3456], ["N", 0.3333, 0.5, 0.3456], ["N", 0.5, 0.8333, 0.3456], ["N", 0.5, 0.3333, 0.3456], ["N", 0.6667, 0.6667, 0.3456], ["N", 0.8333, 1.0, 0.3456], ["N", 0.6667, 0.1667, 0.3456], ["N", 0.8333, 0.5, 0.3456], ["N", 0.0, 0.8333, 0.3456], ["N", 1.0, 0.3333, 0.3456], ["H", 0.3333, 1.0, 0.3249], ["H", 0.1667, 0.1667, 0.3249], ["H", 0.3333, 0.5, 0.3249], ["H", 0.5, 0.8333, 0.3249], ["H", 0.6667, 0.6667, 0.3249], ["H", 0.6667, 0.1667, 0.3249], ["H", 0.8333, 0.5, 0.3249], ["H", 0.0, 0.8333, 0.3249], ["H", 1.0, 0.3333, 0.3249], ["Ga", 0.0099, 0.5009, 0.9991], ["Ga", 0.169, 0.8327, 0.9986], ["Ga", 0.9966, 0.0001, 0.9988], ["Ga", 0.1675, 0.3329, 0.0018], ["Ga", 0.336, 0.6698, 0.0009], ["Ga", 0.3341, 0.173, 0.0003], ["Ga", 0.5007, 0.5013, 0.0033], ["Ga", 0.6637, 0.8294, 0.0004], ["Ga", 0.5004, 0.9993, 0.002], ["Ga", 0.669, 0.3349, 0.0002], ["Ga", 0.839, 0.6701, 0.0002], ["Ga", 0.829, 0.1592, 0.9998], ["N", 0.1691, 0.6685, 0.0136], ["N", 0.3335, 0.0052, 0.0119], ["N", 0.1657, 0.1655, 0.0125], ["N", 0.3316, 0.5004, 0.0147], ["N", 0.4997, 0.8316, 0.0141], ["N", 0.5018, 0.3329, 0.0134], ["N", 0.6703, 0.6662, 0.0136], ["N", 0.8294, 0.9956, 0.013], ["N", 0.6692, 0.1679, 0.0131], ["N", 0.8405, 0.5015, 0.0118], ["N", 0.0061, 0.8395, 0.0124], ["N", 0.9959, 0.3256, 0.0125], ["Ga", 0.167, 0.667, 0.0527], ["Ga", 0.3327, 0.0003, 0.0523], ["Ga", 0.1663, 0.1661, 0.0527], ["Ga", 0.3328, 0.5005, 0.0536], ["Ga", 0.4998, 0.8324, 0.0533], ["Ga", 0.5004, 0.3327, 0.0531], ["Ga", 0.6679, 0.6673, 0.053], ["Ga", 0.8328, 0.9995, 0.0526], ["Ga", 0.6677, 0.1671, 0.0528], ["Ga", 0.8349, 0.5005, 0.0521], ["Ga", 0.0016, 0.8347, 0.0522], ["Ga", 0.9989, 0.3322, 0.0526], ["N", 0.0, 0.5, 0.0657], ["N", 0.1667, 0.8333, 0.0657], ["N", 0.0, 0.0, 0.0657], ["N", 0.1667, 0.3333, 0.0657], ["N", 0.3333, 0.6667, 0.0657], ["N", 0.3333, 0.1667, 0.0657], ["N", 0.5, 0.5, 0.0657], ["N", 0.6667, 0.8333, 0.0657], ["N", 0.5, 0.0, 0.0657], ["N", 0.6667, 0.3333, 0.0657], ["N", 0.8333, 0.6667, 0.0657], ["N", 0.8333, 0.1667, 0.0657], ["Ga", 0.0, 0.5, 0.1054], ["Ga", 0.1667, 0.8333, 0.1054], ["Ga", 0.0, 0.0, 0.1054], ["Ga", 0.1667, 0.3333, 0.1054], ["Ga", 0.3333, 0.6667, 0.1054], ["Ga", 0.3333, 0.1667, 0.1054], ["Ga", 0.5, 0.5, 0.1054], ["Ga", 0.6667, 0.8333, 0.1054], ["Ga", 0.5, 0.0, 0.1054], ["Ga", 0.6667, 0.3333, 0.1054], ["Ga", 0.8333, 0.6667, 0.1054], ["Ga", 0.8333, 0.1667, 0.1054], ["N", 0.1667, 0.6667, 0.1184], ["N", 0.3333, 1.0, 0.1184], ["N", 0.1667, 0.1667, 0.1184], ["N", 0.3333, 0.5, 0.1184], ["N", 0.5, 0.8333, 0.1184], ["N", 0.5, 0.3333, 0.1184], ["N", 0.6667, 0.6667, 0.1184], ["N", 0.8333, 1.0, 0.1184], ["N", 0.6667, 0.1667, 0.1184], ["N", 0.8333, 0.5, 0.1184], ["N", 0.0, 0.8333, 0.1184], ["N", 1.0, 0.3333, 0.1184], ["Ga", 0.1667, 0.6667, 0.1581], ["Ga", 0.3333, 1.0, 0.1581], ["Ga", 0.1667, 0.1667, 0.1581], ["Ga", 0.3333, 0.5, 0.1581], ["Ga", 0.5, 0.8333, 0.1581], ["Ga", 0.5, 0.3333, 0.1581], ["Ga", 0.6667, 0.6667, 0.1581], ["Ga", 0.8333, 1.0, 0.1581], ["Ga", 0.6667, 0.1667, 0.1581], ["Ga", 0.8333, 0.5, 0.1581], ["Ga", 0.0, 0.8333, 0.1581], ["Ga", 1.0, 0.3333, 0.1581], ["N", 0.0, 0.5, 0.1711], ["N", 0.1667, 0.8333, 0.1711], ["N", 0.0, 0.0, 0.1711], ["N", 0.1667, 0.3333, 0.1711], ["N", 0.3333, 0.6667, 0.1711], ["N", 0.3333, 0.1667, 0.1711], ["N", 0.5, 0.5, 0.1711], ["N", 0.6667, 0.8333, 0.1711], ["N", 0.5, 0.0, 0.1711], ["N", 0.6667, 0.3333, 0.1711], ["N", 0.8333, 0.6667, 0.1711], ["N", 0.8333, 0.1667, 0.1711], ["Ga", 0.0, 0.5, 0.2109], ["Ga", 0.1667, 0.8333, 0.2109], ["Ga", 0.0, 0.0, 0.2109], ["Ga", 0.1667, 0.3333, 0.2109], ["Ga", 0.3333, 0.6667, 0.2109], ["Ga", 0.3333, 0.1667, 0.2109], ["Ga", 0.5, 0.5, 0.2109], ["Ga", 0.6667, 0.8333, 0.2109], ["Ga", 0.5, 0.0, 0.2109], ["Ga", 0.6667, 0.3333, 0.2109], ["Ga", 0.8333, 0.6667, 0.2109], ["Ga", 0.8333, 0.1667, 0.2109], ["N", 0.1667, 0.6667, 0.2238], ["N", 0.3333, 1.0, 0.2238], ["N", 0.1667, 0.1667, 0.2238], ["N", 0.3333, 0.5, 0.2238], ["N", 0.5, 0.8333, 0.2238], ["N", 0.5, 0.3333, 0.2238], ["N", 0.6667, 0.6667, 0.2238], ["N", 0.8333, 1.0, 0.2238], ["N", 0.6667, 0.1667, 0.2238], ["N", 0.8333, 0.5, 0.2238], ["N", 0.0, 0.8333, 0.2238], ["N", 1.0, 0.3333, 0.2238], ["H", 0.3333, 1.0, 0.2446], ["H", 0.1667, 0.1667, 0.2446], ["H", 0.3333, 0.5, 0.2446], ["H", 0.5, 0.8333, 0.2446], ["H", 0.6667, 0.6667, 0.2446], ["H", 0.6667, 0.1667, 0.2446], ["H", 0.8333, 0.5, 0.2446], ["H", 0.0, 0.8333, 0.2446], ["H", 1.0, 0.3333, 0.2446], ["O", 0.9841, 0.0416, 0.9631], ["B", 0.8769, 0.1428, 0.7091], ["O", 0.0183, 0.193, 0.7107], ["B", 0.1779, 0.2557, 0.6288], ["O", 0.9346, 0.5172, 0.7473], ["B", 0.6264, 0.257, 0.7818], ["O", 0.4941, 0.4443, 0.6056], ["B", 0.1206, 0.6929, 0.7001], ["O", 0.8817, 0.4149, 0.8662], ["O", 0.3768, 0.9346, 0.928], ["O", 0.9346, 0.5588, 0.8175], ["B", 0.7692, 0.9015, 0.666], ["B", 0.8782, 0.6412, 0.9445], ["O", 0.6277, 0.2576, 0.6047], ["B", 0.82, 0.544, 0.6177], ["B", 0.2687, 0.9109, 0.9453], ["B", 0.7617, 0.0742, 0.8523], ["O", 0.6496, 0.6202, 0.9213], ["O", 0.4962, 0.3956, 0.886], ["B", 0.3792, 0.4693, 0.6481], ["O", 0.2977, 0.9229, 0.7844], ["O", 0.8064, 0.886, 0.8827], ["B", 0.51, 0.8392, 0.6072], ["O", 0.5034, 0.2575, 0.6637], ["B", 0.042, 0.6526, 0.7485], ["B", 0.0666, 0.4731, 0.6757], ["O", 0.3455, 0.1369, 0.61], ["B", 0.2835, 0.6004, 0.6224], ["B", 0.2599, 0.4722, 0.734], ["O", 0.5324, 0.0813, 0.7014], ["O", 0.48, 0.6326, 0.6934], ["O", 0.2883, 0.1289, 0.7904], ["B", 0.1163, 0.3145, 0.6993], ["O", 0.6553, 0.3204, 0.8081], ["O", 0.3702, 0.7084, 0.6052], ["Nb", 0.1428, 0.4189, 0.7931], ["O", 0.6315, 0.4314, 0.8455], ["O", 0.7263, 0.4646, 0.6368], ["O", 0.485, 0.7457, 0.9129], ["O", 0.885, 0.0413, 0.92], ["B", 0.2082, 0.5013, 0.9615], ["O", 0.5026, 0.1404, 0.7772], ["B", 0.0245, 0.5096, 0.6274], ["O", 0.7327, 0.592, 0.8791], ["O", 0.8218, 0.6497, 0.605], ["O", 0.9489, 0.7081, 0.8524], ["O", 0.619, 0.8195, 0.6054], ["Nb", 0.8827, 0.37, 0.8329], ["B", 0.7596, 0.6402, 0.9073], ["B", 0.474, 0.6849, 0.7184], ["O", 0.2447, 0.3967, 0.7105], ["O", 0.333, 0.5615, 0.6433], ["B", 0.0029, 0.6873, 0.8277], ["O", 0.9996, 0.4941, 0.6538], ["B", 0.2595, 0.9988, 0.6211], ["O", 0.6702, 0.9147, 0.6805], ["Nb", 0.5228, 0.6684, 0.9391], ["O", 0.878, 0.519, 0.9487], ["B", 0.897, 0.0599, 0.9474], ["O", 0.1622, 0.4191, 0.7533], ["O", 0.7243, 0.9418, 0.8423], ["O", 0.1637, 0.3136, 0.6061], ["B", 0.8232, 0.6871, 0.8565], ["O", 0.7899, 0.0165, 0.7213], ["O", 0.6641, 0.3212, 0.9632], ["O", 0.2371, 0.3101, 0.7973], ["O", 0.7271, 0.3198, 0.7629], ["B", 0.3533, 0.3817, 0.9541], ["O", 0.1072, 0.5625, 0.6969], ["O", 0.375, 0.6041, 0.7368], ["O", 0.3534, 0.2014, 0.9137], ["O", 0.8647, 0.7156, 0.9643], ["B", 0.5058, 0.9879, 0.9398], ["O", 0.7846, 0.7888, 0.6732], ["O", 0.2306, 0.0133, 0.9458], ["O", 0.219, 0.3767, 0.9625], ["B", 0.672, 0.9164, 0.7087], ["O", 0.1465, 0.5429, 0.6145], ["B", 0.7468, 0.1573, 0.9377], ["O", 0.3753, 0.418, 0.9249], ["Nb", 0.528, 0.3297, 0.6307], ["O", 0.3312, 0.2404, 0.9606], ["B", 0.3035, 0.1484, 0.9389], ["O", 0.1779, 0.7879, 0.6792], ["B", 0.5698, 0.3557, 0.8221], ["B", 0.7471, 0.5281, 0.6938], ["B", 0.609, 0.4639, 0.8702], ["B", 0.8338, 0.0123, 0.8941], ["O", 0.0832, 0.1328, 0.6396], ["B", 0.7595, 0.8592, 0.856], ["B", 0.3641, 0.0644, 0.7847], ["O", 0.046, 0.3618, 0.8292], ["O", 0.8101, 0.1944, 0.6052], ["B", 0.7071, 0.2002, 0.6186], ["O", 0.4755, 0.4896, 0.9665], ["O", 0.1801, 0.8863, 0.6053], ["O", 0.1002, 0.7296, 0.7251], ["O", 0.5666, 0.8202, 0.7245], ["O", 0.0852, 0.3615, 0.6754], ["O", 0.8866, 0.6807, 0.9172], ["O", 0.3031, 0.3287, 0.6439], ["B", 0.1683, 0.8143, 0.7911], ["O", 0.6793, 0.1724, 0.645], ["O", 0.8164, 0.1045, 0.8788], ["B", 0.1515, 0.8756, 0.6642], ["O", 0.0206, 0.8621, 0.6639], ["O", 0.3341, 0.627, 0.9622], ["O", 0.1176, 0.8009, 0.8172], ["O", 0.2533, 0.5916, 0.7998], ["O", 0.8136, 0.2957, 0.9325], ["O", 0.758, 0.747, 0.8436], ["O", 0.8442, 0.9926, 0.6466], ["B", 0.3223, 0.2583, 0.8001], ["B", 0.8719, 0.4074, 0.7654], ["O", 0.9418, 0.9707, 0.6053], ["O", 0.5014, 0.9559, 0.6046], ["B", 0.5479, 0.5679, 0.6845], ["O", 0.4455, 0.3363, 0.8147], ["O", 0.7498, 0.1646, 0.8365], ["O", 0.6388, 0.8054, 0.9634], ["O", 0.8731, 0.6421, 0.6854], ["O", 0.0836, 0.7185, 0.7726], ["O", 0.2044, 0.8067, 0.9633], ["O", 0.6282, 0.0634, 0.925], ["O", 0.5105, 0.5104, 0.6583], ["O", 0.9396, 0.374, 0.7841], ["O", 0.9266, 0.5067, 0.6091], ["Nb", 0.6602, 0.2152, 0.683], ["B", 0.8937, 0.7647, 0.6742], ["B", 0.956, 0.0292, 0.6297], ["O", 0.2548, 0.9791, 0.6486], ["B", 0.4104, 0.3413, 0.908], ["O", 0.7361, 0.4033, 0.6971], ["O", 0.636, 0.5466, 0.6999], ["O", 0.8157, 0.1179, 0.9587], ["B", 0.7827, 0.38, 0.9478], ["O", 0.5185, 0.9829, 0.9667], ["O", 0.0839, 0.4861, 0.9663], ["O", 0.8252, 0.2154, 0.6964]]}, "structure_after_r2scan": {"lattice_angstrom": [[9.567, 5.524, 0.0], [-9.567, 5.524, 0.0], [0.0, 0.0, 49.269]], "sites_fractional": [["Ga", 0.9941, 0.4999, 0.57], ["Ga", 0.1682, 0.8416, 0.5701], ["Ga", 0.9969, 0.9986, 0.5706], ["Ga", 0.1666, 0.3297, 0.57], ["Ga", 0.3335, 0.6682, 0.5666], ["Ga", 0.3345, 0.1619, 0.5713], ["Ga", 0.5014, 0.4964, 0.5709], ["Ga", 0.6686, 0.8338, 0.5692], ["Ga", 0.4998, 0.9963, 0.568], ["Ga", 0.661, 0.3226, 0.5675], ["Ga", 0.8333, 0.6676, 0.5688], ["Ga", 0.8296, 0.1663, 0.5697], ["N", 0.1626, 0.6679, 0.5581], ["N", 0.3362, 0.0008, 0.5558], ["N", 0.1679, 0.1631, 0.5575], ["N", 0.3339, 0.4991, 0.5573], ["N", 0.4997, 0.8304, 0.5543], ["N", 0.4968, 0.3282, 0.5563], ["N", 0.6653, 0.6651, 0.5569], ["N", 0.8326, 0.0021, 0.5564], ["N", 0.6642, 0.1611, 0.5546], ["N", 0.8282, 0.495, 0.5564], ["N", 0.9989, 0.8338, 0.5564], ["N", 0.0012, 0.3361, 0.5578], ["Ga", 0.1656, 0.6674, 0.5172], ["Ga", 0.3342, 0.0009, 0.5168], ["Ga", 0.1671, 0.1655, 0.5176], ["Ga", 0.3339, 0.4994, 0.5172], ["Ga", 0.5008, 0.8338, 0.5159], ["Ga", 0.4988, 0.3321, 0.517], ["Ga", 0.666, 0.6665, 0.5172], ["Ga", 0.8332, 0.0004, 0.5171], ["Ga", 0.6663, 0.1655, 0.516], ["Ga", 0.8325, 0.4993, 0.5167], ["Ga", 1.0, 0.834, 0.5171], ["Ga", 0.0002, 0.3337, 0.5175], ["N", 0.0, 0.5, 0.5038], ["N", 0.1667, 0.8333, 0.5038], ["N", 0.0, 0.0, 0.5038], ["N", 0.1667, 0.3333, 0.5038], ["N", 0.3333, 0.6667, 0.5038], ["N", 0.3333, 0.1667, 0.5038], ["N", 0.5, 0.5, 0.5038], ["N", 0.6667, 0.8333, 0.5038], ["N", 0.5, 0.0, 0.5038], ["N", 0.6667, 0.3333, 0.5038], ["N", 0.8333, 0.6667, 0.5038], ["N", 0.8333, 0.1667, 0.5038], ["Ga", 0.0, 0.5, 0.4641], ["Ga", 0.1667, 0.8333, 0.4641], ["Ga", 0.0, 0.0, 0.4641], ["Ga", 0.1667, 0.3333, 0.4641], ["Ga", 0.3333, 0.6667, 0.4641], ["Ga", 0.3333, 0.1667, 0.4641], ["Ga", 0.5, 0.5, 0.4641], ["Ga", 0.6667, 0.8333, 0.4641], ["Ga", 0.5, 0.0, 0.4641], ["Ga", 0.6667, 0.3333, 0.4641], ["Ga", 0.8333, 0.6667, 0.4641], ["Ga", 0.8333, 0.1667, 0.4641], ["N", 0.1667, 0.6667, 0.4511], ["N", 0.3333, 1.0, 0.4511], ["N", 0.1667, 0.1667, 0.4511], ["N", 0.3333, 0.5, 0.4511], ["N", 0.5, 0.8333, 0.4511], ["N", 0.5, 0.3333, 0.4511], ["N", 0.6667, 0.6667, 0.4511], ["N", 0.8333, 1.0, 0.4511], ["N", 0.6667, 0.1667, 0.4511], ["N", 0.8333, 0.5, 0.4511], ["N", 0.0, 0.8333, 0.4511], ["N", 1.0, 0.3333, 0.4511], ["Ga", 0.1667, 0.6667, 0.4113], ["Ga", 0.3333, 1.0, 0.4113], ["Ga", 0.1667, 0.1667, 0.4113], ["Ga", 0.3333, 0.5, 0.4113], ["Ga", 0.5, 0.8333, 0.4113], ["Ga", 0.5, 0.3333, 0.4113], ["Ga", 0.6667, 0.6667, 0.4113], ["Ga", 0.8333, 1.0, 0.4113], ["Ga", 0.6667, 0.1667, 0.4113], ["Ga", 0.8333, 0.5, 0.4113], ["Ga", 0.0, 0.8333, 0.4113], ["Ga", 1.0, 0.3333, 0.4113], ["N", 0.0, 0.5, 0.3983], ["N", 0.1667, 0.8333, 0.3983], ["N", 0.0, 0.0, 0.3983], ["N", 0.1667, 0.3333, 0.3983], ["N", 0.3333, 0.6667, 0.3983], ["N", 0.3333, 0.1667, 0.3983], ["N", 0.5, 0.5, 0.3983], ["N", 0.6667, 0.8333, 0.3983], ["N", 0.5, 0.0, 0.3983], ["N", 0.6667, 0.3333, 0.3983], ["N", 0.8333, 0.6667, 0.3983], ["N", 0.8333, 0.1667, 0.3983], ["Ga", 0.0, 0.5, 0.3586], ["Ga", 0.1667, 0.8333, 0.3586], ["Ga", 0.0, 0.0, 0.3586], ["Ga", 0.1667, 0.3333, 0.3586], ["Ga", 0.3333, 0.6667, 0.3586], ["Ga", 0.3333, 0.1667, 0.3586], ["Ga", 0.5, 0.5, 0.3586], ["Ga", 0.6667, 0.8333, 0.3586], ["Ga", 0.5, 0.0, 0.3586], ["Ga", 0.6667, 0.3333, 0.3586], ["Ga", 0.8333, 0.6667, 0.3586], ["Ga", 0.8333, 0.1667, 0.3586], ["N", 0.1667, 0.6667, 0.3456], ["N", 0.3333, 1.0, 0.3456], ["N", 0.1667, 0.1667, 0.3456], ["N", 0.3333, 0.5, 0.3456], ["N", 0.5, 0.8333, 0.3456], ["N", 0.5, 0.3333, 0.3456], ["N", 0.6667, 0.6667, 0.3456], ["N", 0.8333, 1.0, 0.3456], ["N", 0.6667, 0.1667, 0.3456], ["N", 0.8333, 0.5, 0.3456], ["N", 0.0, 0.8333, 0.3456], ["N", 1.0, 0.3333, 0.3456], ["H", 0.3333, 1.0, 0.3249], ["H", 0.1667, 0.1667, 0.3249], ["H", 0.3333, 0.5, 0.3249], ["H", 0.5, 0.8333, 0.3249], ["H", 0.6667, 0.6667, 0.3249], ["H", 0.6667, 0.1667, 0.3249], ["H", 0.8333, 0.5, 0.3249], ["H", 0.0, 0.8333, 0.3249], ["H", 1.0, 0.3333, 0.3249], ["Ga", 0.0093, 0.5012, 0.9999], ["Ga", 0.1686, 0.8341, 0.9991], ["Ga", 0.9973, 0.0016, 0.9987], ["Ga", 0.1685, 0.3344, 0.0017], ["Ga", 0.3344, 0.6704, 0.0004], ["Ga", 0.334, 0.1737, 0.0001], ["Ga", 0.501, 0.5017, 0.003], ["Ga", 0.6635, 0.8313, 0.9994], ["Ga", 0.5015, 0.0057, 0.0008], ["Ga", 0.669, 0.3379, 0.0], ["Ga", 0.8402, 0.6701, 0.9995], ["Ga", 0.8315, 0.1619, 0.0004], ["N", 0.1692, 0.6694, 0.0138], ["N", 0.3334, 0.0064, 0.0123], ["N", 0.1662, 0.1673, 0.0127], ["N", 0.3324, 0.5029, 0.0147], ["N", 0.4989, 0.8365, 0.0128], ["N", 0.5011, 0.3336, 0.0136], ["N", 0.6712, 0.6682, 0.0128], ["N", 0.8293, 0.996, 0.013], ["N", 0.6717, 0.1719, 0.0132], ["N", 0.8422, 0.5034, 0.0123], ["N", 0.0057, 0.8407, 0.0125], ["N", 0.9984, 0.3276, 0.013], ["Ga", 0.167, 0.6671, 0.0528], ["Ga", 0.3328, 0.0006, 0.0523], ["Ga", 0.1664, 0.1663, 0.0526], ["Ga", 0.3328, 0.5007, 0.0535], ["Ga", 0.4996, 0.8334, 0.0526], ["Ga", 0.5001, 0.3327, 0.0531], ["Ga", 0.6682, 0.6677, 0.0526], ["Ga", 0.8328, 0.9992, 0.0525], ["Ga", 0.6679, 0.1678, 0.0527], ["Ga", 0.8352, 0.501, 0.0522], ["Ga", 0.0014, 0.8349, 0.0521], ["Ga", 0.9993, 0.3324, 0.0528], ["N", 0.0, 0.5, 0.0657], ["N", 0.1667, 0.8333, 0.0657], ["N", 0.0, 0.0, 0.0657], ["N", 0.1667, 0.3333, 0.0657], ["N", 0.3333, 0.6667, 0.0657], ["N", 0.3333, 0.1667, 0.0657], ["N", 0.5, 0.5, 0.0657], ["N", 0.6667, 0.8333, 0.0657], ["N", 0.5, 0.0, 0.0657], ["N", 0.6667, 0.3333, 0.0657], ["N", 0.8333, 0.6667, 0.0657], ["N", 0.8333, 0.1667, 0.0657], ["Ga", 0.0, 0.5, 0.1054], ["Ga", 0.1667, 0.8333, 0.1054], ["Ga", 0.0, 0.0, 0.1054], ["Ga", 0.1667, 0.3333, 0.1054], ["Ga", 0.3333, 0.6667, 0.1054], ["Ga", 0.3333, 0.1667, 0.1054], ["Ga", 0.5, 0.5, 0.1054], ["Ga", 0.6667, 0.8333, 0.1054], ["Ga", 0.5, 0.0, 0.1054], ["Ga", 0.6667, 0.3333, 0.1054], ["Ga", 0.8333, 0.6667, 0.1054], ["Ga", 0.8333, 0.1667, 0.1054], ["N", 0.1667, 0.6667, 0.1184], ["N", 0.3333, 1.0, 0.1184], ["N", 0.1667, 0.1667, 0.1184], ["N", 0.3333, 0.5, 0.1184], ["N", 0.5, 0.8333, 0.1184], ["N", 0.5, 0.3333, 0.1184], ["N", 0.6667, 0.6667, 0.1184], ["N", 0.8333, 1.0, 0.1184], ["N", 0.6667, 0.1667, 0.1184], ["N", 0.8333, 0.5, 0.1184], ["N", 0.0, 0.8333, 0.1184], ["N", 1.0, 0.3333, 0.1184], ["Ga", 0.1667, 0.6667, 0.1581], ["Ga", 0.3333, 1.0, 0.1581], ["Ga", 0.1667, 0.1667, 0.1581], ["Ga", 0.3333, 0.5, 0.1581], ["Ga", 0.5, 0.8333, 0.1581], ["Ga", 0.5, 0.3333, 0.1581], ["Ga", 0.6667, 0.6667, 0.1581], ["Ga", 0.8333, 1.0, 0.1581], ["Ga", 0.6667, 0.1667, 0.1581], ["Ga", 0.8333, 0.5, 0.1581], ["Ga", 0.0, 0.8333, 0.1581], ["Ga", 1.0, 0.3333, 0.1581], ["N", 0.0, 0.5, 0.1711], ["N", 0.1667, 0.8333, 0.1711], ["N", 0.0, 0.0, 0.1711], ["N", 0.1667, 0.3333, 0.1711], ["N", 0.3333, 0.6667, 0.1711], ["N", 0.3333, 0.1667, 0.1711], ["N", 0.5, 0.5, 0.1711], ["N", 0.6667, 0.8333, 0.1711], ["N", 0.5, 0.0, 0.1711], ["N", 0.6667, 0.3333, 0.1711], ["N", 0.8333, 0.6667, 0.1711], ["N", 0.8333, 0.1667, 0.1711], ["Ga", 0.0, 0.5, 0.2109], ["Ga", 0.1667, 0.8333, 0.2109], ["Ga", 0.0, 0.0, 0.2109], ["Ga", 0.1667, 0.3333, 0.2109], ["Ga", 0.3333, 0.6667, 0.2109], ["Ga", 0.3333, 0.1667, 0.2109], ["Ga", 0.5, 0.5, 0.2109], ["Ga", 0.6667, 0.8333, 0.2109], ["Ga", 0.5, 0.0, 0.2109], ["Ga", 0.6667, 0.3333, 0.2109], ["Ga", 0.8333, 0.6667, 0.2109], ["Ga", 0.8333, 0.1667, 0.2109], ["N", 0.1667, 0.6667, 0.2238], ["N", 0.3333, 1.0, 0.2238], ["N", 0.1667, 0.1667, 0.2238], ["N", 0.3333, 0.5, 0.2238], ["N", 0.5, 0.8333, 0.2238], ["N", 0.5, 0.3333, 0.2238], ["N", 0.6667, 0.6667, 0.2238], ["N", 0.8333, 1.0, 0.2238], ["N", 0.6667, 0.1667, 0.2238], ["N", 0.8333, 0.5, 0.2238], ["N", 0.0, 0.8333, 0.2238], ["N", 1.0, 0.3333, 0.2238], ["H", 0.3333, 1.0, 0.2446], ["H", 0.1667, 0.1667, 0.2446], ["H", 0.3333, 0.5, 0.2446], ["H", 0.5, 0.8333, 0.2446], ["H", 0.6667, 0.6667, 0.2446], ["H", 0.6667, 0.1667, 0.2446], ["H", 0.8333, 0.5, 0.2446], ["H", 0.0, 0.8333, 0.2446], ["H", 1.0, 0.3333, 0.2446], ["O", 0.99, 0.0465, 0.963], ["B", 0.8815, 0.1526, 0.7089], ["O", 0.022, 0.206, 0.7134], ["B", 0.1888, 0.2664, 0.6292], ["O", 0.9369, 0.5379, 0.749], ["B", 0.6244, 0.2873, 0.7835], ["O", 0.5034, 0.4519, 0.6064], ["B", 0.1262, 0.7059, 0.7015], ["O", 0.8816, 0.4726, 0.8692], ["O", 0.383, 0.923, 0.9294], ["O", 0.9301, 0.6009, 0.8188], ["B", 0.7741, 0.9069, 0.6658], ["B", 0.8839, 0.6606, 0.9408], ["O", 0.6316, 0.2626, 0.6045], ["B", 0.826, 0.5454, 0.6185], ["B", 0.2777, 0.9123, 0.9462], ["B", 0.7661, 0.1226, 0.8554], ["O", 0.6548, 0.6324, 0.9243], ["O", 0.5102, 0.4126, 0.888], ["B", 0.3887, 0.4778, 0.6497], ["O", 0.2945, 0.9548, 0.7838], ["O", 0.797, 0.9203, 0.8841], ["B", 0.5156, 0.8439, 0.6075], ["O", 0.5056, 0.2648, 0.6644], ["B", 0.0464, 0.6724, 0.7498], ["B", 0.0761, 0.4846, 0.6778], ["O", 0.3481, 0.1404, 0.61], ["B", 0.2914, 0.6049, 0.6234], ["B", 0.2593, 0.4935, 0.7378], ["O", 0.546, 0.0901, 0.7015], ["O", 0.4794, 0.6326, 0.6965], ["O", 0.285, 0.1599, 0.791], ["B", 0.1231, 0.3289, 0.703], ["O", 0.6491, 0.3571, 0.8088], ["O", 0.3781, 0.7092, 0.6054], ["Nb", 0.1449, 0.452, 0.7969], ["O", 0.6321, 0.4745, 0.8455], ["O", 0.7313, 0.467, 0.6376], ["O", 0.4766, 0.7352, 0.9109], ["O", 0.9061, 0.0781, 0.9203], ["B", 0.1977, 0.5012, 0.9611], ["O", 0.5007, 0.1712, 0.7784], ["B", 0.032, 0.5146, 0.6289], ["O", 0.7273, 0.6324, 0.8794], ["O", 0.8297, 0.6516, 0.6055], ["O", 0.9326, 0.7627, 0.8498], ["O", 0.6273, 0.8286, 0.6055], ["Nb", 0.8895, 0.4221, 0.8365], ["B", 0.7624, 0.6737, 0.9073], ["B", 0.474, 0.6964, 0.72], ["O", 0.2465, 0.4096, 0.7158], ["O", 0.3429, 0.57, 0.6445], ["B", 0.9932, 0.7329, 0.8272], ["O", 0.0079, 0.4999, 0.6553], ["B", 0.2632, 0.0029, 0.6213], ["O", 0.6715, 0.9161, 0.6798], ["Nb", 0.515, 0.6706, 0.9388], ["O", 0.8697, 0.5309, 0.9376], ["B", 0.9088, 0.0755, 0.9477], ["O", 0.1605, 0.4464, 0.7572], ["O", 0.7083, 0.986, 0.8459], ["O", 0.1796, 0.3275, 0.6064], ["B", 0.8046, 0.7294, 0.8557], ["O", 0.7921, 0.0252, 0.72], ["O", 0.6706, 0.3784, 0.9643], ["O", 0.2207, 0.3275, 0.8025], ["O", 0.7296, 0.3444, 0.7654], ["B", 0.3488, 0.3855, 0.9541], ["O", 0.1111, 0.5748, 0.6988], ["O", 0.3742, 0.6261, 0.7391], ["O", 0.3762, 0.214, 0.9153], ["O", 0.8826, 0.7199, 0.9643], ["B", 0.5123, 0.0058, 0.9399], ["O", 0.7903, 0.795, 0.6728], ["O", 0.2497, 0.0217, 0.9466], ["O", 0.2118, 0.3779, 0.9625], ["B", 0.6729, 0.9245, 0.7078], ["O", 0.1545, 0.5504, 0.616], ["B", 0.744, 0.1584, 0.941], ["O", 0.3719, 0.4206, 0.925], ["Nb", 0.5334, 0.3334, 0.6312], ["O", 0.3302, 0.2457, 0.9612], ["B", 0.3183, 0.1572, 0.9397], ["O", 0.1854, 0.7996, 0.6805], ["B", 0.5635, 0.388, 0.8234], ["B", 0.754, 0.5378, 0.6949], ["B", 0.6131, 0.4968, 0.8711], ["B", 0.8448, 0.0516, 0.895], ["O", 0.0913, 0.1443, 0.6397], ["B", 0.7393, 0.8965, 0.858], ["B", 0.3613, 0.0962, 0.7851], ["O", 0.0549, 0.4193, 0.8342], ["O", 0.8118, 0.1963, 0.6053], ["B", 0.7094, 0.2044, 0.6185], ["O", 0.4683, 0.4948, 0.9667], ["O", 0.1836, 0.8896, 0.6056], ["O", 0.1054, 0.7461, 0.7263], ["O", 0.5676, 0.8334, 0.7243], ["O", 0.1011, 0.3769, 0.6783], ["O", 0.8943, 0.7288, 0.916], ["O", 0.313, 0.3378, 0.6447], ["B", 0.1665, 0.846, 0.791], ["O", 0.6792, 0.1775, 0.6448], ["O", 0.8376, 0.152, 0.8805], ["B", 0.1576, 0.8832, 0.6646], ["O", 0.0262, 0.8682, 0.6635], ["O", 0.3234, 0.627, 0.9618], ["O", 0.1109, 0.8433, 0.8164], ["O", 0.2675, 0.622, 0.8024], ["O", 0.7915, 0.2939, 0.938], ["O", 0.7275, 0.7817, 0.8449], ["O", 0.8526, 0.0016, 0.6471], ["B", 0.3115, 0.2812, 0.8034], ["B", 0.8737, 0.4332, 0.7681], ["O", 0.9507, 0.9791, 0.6058], ["O", 0.5023, 0.9575, 0.6046], ["B", 0.5533, 0.5756, 0.687], ["O", 0.4322, 0.3568, 0.8189], ["O", 0.7562, 0.2175, 0.8407], ["O", 0.6242, 0.8166, 0.963], ["O", 0.8797, 0.6489, 0.6853], ["O", 0.0889, 0.7382, 0.774], ["O", 0.2086, 0.8094, 0.9642], ["O", 0.6369, 0.0546, 0.9263], ["O", 0.5175, 0.5183, 0.6608], ["O", 0.9413, 0.4074, 0.7882], ["O", 0.9326, 0.5077, 0.6103], ["Nb", 0.6683, 0.2258, 0.6828], ["B", 0.8995, 0.7711, 0.6741], ["B", 0.9643, 0.0387, 0.6302], ["O", 0.2608, 0.9855, 0.6488], ["B", 0.4216, 0.3523, 0.909], ["O", 0.739, 0.4111, 0.6979], ["O", 0.647, 0.5611, 0.7019], ["O", 0.8209, 0.1233, 0.9606], ["B", 0.7754, 0.4023, 0.9469], ["O", 0.5256, 0.0585, 0.9656], ["O", 0.0726, 0.4857, 0.9659], ["O", 0.8348, 0.2261, 0.6947]]}, "definitions": "The barrier for holes is the channel's valence edge less the insulator's, and that for electrons is the insulator's conduction edge less the channel's. By our own rule, the glass's valence edge passes over one filled level for every 20 anions, which in oxides usually puts it 0.2 to 0.7 eV under the highest, and with nitrogen can put it further. Its conduction edge passes over up to as many empty levels that are spread over fewer than ten atoms.", "run_times": ["r²SCAN and HSE06 on the channel's crystal (4 atoms): 11 s on 16 vCPUs (Intel Xeon).", "melt, quench and vibrations of the glass with PET-MAD, 6 runs (130 atoms): 2,353 to 3,696 s each on 4 vCPUs (AMD EPYC).", "r²SCAN relaxation of the glass in the DFT code, 6 runs (130 atoms): 389 to 1,082 s each on 16 vCPUs (AMD EPYC, Intel Xeon).", "levels of the glass in the DFT code, once with HSE06 and twice with dielectric-dependent PBE0, 6 runs (130 atoms): 243 to 851 s each on 16 vCPUs (AMD EPYC, Intel Xeon).", "melt and quench of the insulator on the channel with PET-MAD, 10 runs (307 atoms): 897 to 2,189 s each on 16 vCPUs (AMD EPYC, Intel Xeon).", "r²SCAN relaxation of the stack in the DFT code, 10 runs (397 atoms): 556 to 1,227 s each on 16 vCPUs (AMD EPYC, Intel Xeon)."]}